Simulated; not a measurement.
{"formula": "CdZn3Se4", "space_group": "Amm2", "property": "point defect", "of": {"defect": "Li on Cd's site"}, "method": {"name": "HSE06 supercell at one k-point, with the atoms held where r²SCAN+rVV10 left them after a search in PBEsol, and corrected for its size", "program": "VASP 6.6.1, with our DFT code for the band gap and the permittivities, and pydefect 0.10.1 for the correction"}, "notes": ["Charges from +1 to −1 were calculated, in a supercell of 48 atoms whose images lie 10.8 Å apart. There, at one mean-value k-point, away from Γ, VASP relaxed nine defect structures with PBEsol, and then, with r²SCAN+rVV10, the best at each charge that the defect held. A relaxation stops, often at its first step in the second functional, once it is predicted to gain under 4 meV more in the first or 8 meV in the second, and that gain is counted. One that runs out of steps may have up to 50 meV left. The size correction (after Kumagai and Oba) uses a static permittivity of 9.6 to 9.7 by axis.", "Only the nearest neighbours are listed, so longer bonds may be left out.", "A shallow level's depth isn't the hybrid's own, since the model takes its mass and permittivity from the study in r²SCAN.", "The remaining notes are on the crystal's structure and ground state.", "The gap in r²SCAN+rVV10 is typically 20 to 30% too narrow, by our tests."], "caution": "Some of these results are doubtful; see the notes after them.", "values": {"host_band_gap_eV": 2.03, "stable_charges": [0, -1], "transition_levels": [{"charges": "0/-1", "above_valence_band_eV": 0.06, "below_conduction_band_eV": 1.97, "kind": "shallow acceptor"}]}, "structure": {"cell": {"a": 4.057, "b": 8.147, "c": 11.548}, "sites": [["Cd", "2a", 0, 0, 0], ["Zn", "2a", 0, 0, 0.4969], ["Zn", "4e", 0.5, 0.2486, 0.2477], ["Se", "2b", 0.5, 0, 0.3722], ["Se", "2b", 0.5, 0, 0.8606], ["Se", "4d", 0, 0.2381, 0.6284]], "relaxed_in": "r²SCAN+rVV10", "starting_structure": "a calculated one from the Materials Project"}, "ground_state": {"method": "r²SCAN+rVV10", "program": "our DFT code", "energy_above_hull_meV_per_atom": 19, "magnetic_order": "none"}, "notes_on_the_results": {"notes": ["VASP then ran HSE06 on three of the defect's structures and on the perfect cell, with the atoms held. Those are the states that were stable in r²SCAN or might become so, and the hybrid hasn't tested any other charge. The valence-band top is the perfect cell's highest level, moved by r²SCAN's step from its k-point to the true top, and the gap of 2.0 eV is HSE06's by our DFT code.", "As the Fermi level rises through the gap, the defect's charge goes from 0 to −1. (0/−1) is shallow: no deeper state of its hole was found, and a hydrogen-like model with a calculated band mass of 0.4 free-electron masses binds it by roughly 0.058 eV. No positive state was found to be stable in the gap (though the crossing (+1/−1) lies only 0.02 eV inside the valence band).", "Counting from the valence-band top, the study from r²SCAN+rVV10's energies, in the same gap, has (0/−1) shallow, about 0.058 eV from the valence-band top by a hydrogen-like model.", "At a charge of −1, it has 4 Se at 2.46 Å, where Cd had 4 Se at 2.59 Å.", "In HSE06 some of the charge is in a band at a charge of 0, so that state is left out.", "These further numbers aren't settled. A state at a charge of 0 isn't counted, since some of the charge is in a band. If it is counted, then by HSE06's own states, at +1, 0 and −1, (0/−1) lies 0.15 eV above the valence-band top. The energy of so spread a hole depends on the cell. At its one k-point, the perfect crystal's highest filled level lies 0.18 eV below the valence-band top, and the hole gains up to 0.11 eV by exchange with itself.", "The remaining notes are on the crystal's structure and ground state.", "Another structure of this formula, one from the Materials Project in space group P-43m, lies 6 meV per atom below the crystal."], "on_the_method": {"known_error": "Only two deep acceptors' levels were checked, which were 0.06 and 0.13 eV deeper than measured."}}, "run_times": {"this_property": ["Our DFT code, r²SCAN single point, 2 runs (8 atoms): 9 s (54 k-points) and 20 s (224 k-points) on 4 vCPUs (AMD EPYC).", "Our DFT code, r²SCAN single point with band energies, 2 runs (8 atoms, 54 k-points): 8 s (bands at 4 k-points) and 14 s (bands at 76 k-points) on 4 vCPUs (AMD EPYC).", "Our DFT code, HSE06 single point (8 atoms, 54 k-points): 24 s on 16 vCPUs (AMD EPYC).", "Our DFT code, r²SCAN single point with band energies (8 atoms, 96 k-points, bands at 4 k-points): 11 s on 4 vCPUs (Intel Xeon).", "Our DFT code, r²SCAN DFPT Γ-point phonons, permittivity and Born charges with their ground state (8 atoms, 80 k-points, 539-point k-mesh for the density and further k-points of its own for the field's response): 2.6 min on 16 vCPUs (Intel Xeon).", "pydefect, finite-size charge corrections, 10 runs: 2 to 3 s each on 4 vCPUs (Intel Xeon), summing to 22 s.", "Its runs, timed or not, include those on the perfect crystal, and the semilocal search for the defect's structures."]}}